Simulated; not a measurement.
{"material": "amorphous Lu₀.₇Hf₀.₃O₁.₆₅ on 4H-SiC", "family": "amorphous insulators on GaN and silicon carbide", "design": {"channel": "4H-SiC", "host": "Lu", "guest": "Hf", "share": 0.3, "nitrogen": 0}, "what": "one periodic stack of partly crystallised Lu₀.₇Hf₀.₃O₁.₆₅ and 4H-SiC(0001), with two interfaces", "formula": "Hf10Lu24C120H24O68Si120", "method": "Quenched from the melt with the learned potential PET-MAD, and partly relaxed in r²SCAN with the channel's inner planes held. The barriers use this stack's line-up, HSE06 edges for the channel, and dielectric-dependent PBE0 edges for the vibrating glass. The channel is two mirrored halves, whose backs are capped with hydrogen and face each other across a gap.", "check_against_measurements": {"summary": "Barriers for holes were compared with 18 photoemission values from three groups, mostly of simple oxides on GaN. A change of insulator within one group's values was 0.63 eV off, against 1.03 eV for predicting no change, but among the metal oxides alone it was hardly better than predicting no change. Barriers for electrons failed the same check (1.6 eV off, no better than no change), and oxynitrides, the interface's own dipole and the other properties are unchecked.", "properties": {"barrier for holes": {"bar": "missed, with an error in a change of 0.63 eV, where 0.5 was allowed and predicting no change gives 1.03", "least_change_taken_as_resolved": "0.65 eV"}}, "failed": {"barrier for electrons": "an error in a change of 1.63 eV, against a bar of 0.50 and 1.60 for predicting no change"}}, "known_limit": "Against 12 measured cases on GaN and SiC, ten of this method's conduction edges were within about 0.8 eV, as often high as low. MgO's was about 3 eV too low, and that of an oxide of Al and Ti 1.5 eV too high. So a change in the barrier for electrons between insulators was no better than predicting none.", "caveats": ["By our own rule, a cell is partly crystallised if its cations' strongest Bragg peak is over half a perfect crystal's. Glassy ones have 0.15 to 0.4 of it, and some lie between.", "The hybrid's gaps of these glasses can miss those of real films by about 2 eV either way. Silica's is 9.9 eV against a measured 8.9 (Afanas'ev and Stesmans, 2000), and MgO's barriers on GaN are 2.3 eV for holes and 0.1 for electrons, against a measured 1.2 and 2.8 (Supardan and colleagues, 2019)."], "quench_ps": 13.8, "partly_crystallised": true, "strongest_bragg_peak_of_the_cations": 0.584, "barriers_ev": {"electrons": 0.233, "holes": 2.42}, "r2scan_gap_at_one_k_point_ev": 2.58, "largest_force_left_ev_angstrom": 0.101, "structure_from_learned_potential": {"lattice_angstrom": [[9.228, 5.328, 0.0], [-9.228, 5.328, 0.0], [0.0, 0.0, 44.212]], "sites_fractional": [["Si", 0.0038, 0.4974, 0.6188], ["Si", 0.1658, 0.8391, 0.6194], ["Si", 0.0006, 0.0068, 0.6204], ["Si", 0.1659, 0.3337, 0.6216], ["Si", 0.3286, 0.6692, 0.6201], ["Si", 0.3368, 0.1722, 0.6211], ["Si", 0.5006, 0.5, 0.6183], ["Si", 0.6655, 0.8351, 0.6204], ["Si", 0.4959, 0.0008, 0.6216], ["Si", 0.6661, 0.3356, 0.6201], ["Si", 0.8346, 0.6689, 0.6197], ["Si", 0.8334, 0.1694, 0.6201], ["C", 0.1652, 0.6702, 0.6054], ["C", 0.3337, 0.0038, 0.606], ["C", 0.1692, 0.17, 0.6064], ["C", 0.3322, 0.5021, 0.6066], ["C", 0.4984, 0.8349, 0.6063], ["C", 0.5016, 0.3353, 0.6048], ["C", 0.6676, 0.6692, 0.606], ["C", 0.8314, 0.0016, 0.606], ["C", 0.6647, 0.1673, 0.6068], ["C", 0.8349, 0.5012, 0.6062], ["C", 0.9986, 0.8371, 0.6057], ["C", 0.0005, 0.331, 0.6048], ["Si", 0.1666, 0.6675, 0.5628], ["Si", 0.3336, 0.0009, 0.5632], ["Si", 0.1672, 0.1674, 0.5634], ["Si", 0.3326, 0.5001, 0.5633], ["Si", 0.4997, 0.8338, 0.5633], ["Si", 0.5001, 0.3332, 0.5626], ["Si", 0.667, 0.6674, 0.5629], ["Si", 0.8329, 0.0003, 0.5631], ["Si", 0.666, 0.1665, 0.5634], ["Si", 0.8334, 0.5001, 0.5631], ["Si", 0.9998, 0.8341, 0.563], ["Si", 0.0001, 0.3324, 0.5627], ["C", 0.1667, 0.5, 0.5488], ["C", 0.3333, 0.8333, 0.5488], ["C", 0.1667, 1.0, 0.5488], ["C", 0.3333, 0.3333, 0.5488], ["C", 0.5, 0.6667, 0.5488], ["C", 0.5, 0.1667, 0.5488], ["C", 0.6667, 0.5, 0.5488], ["C", 0.8333, 0.8333, 0.5488], ["C", 0.6667, 1.0, 0.5488], ["C", 0.8333, 0.3333, 0.5488], ["C", 0.0, 0.6667, 0.5488], ["C", 0.0, 0.1667, 0.5488], ["Si", 0.1667, 0.5, 0.5059], ["Si", 0.3333, 0.8333, 0.5059], ["Si", 0.1667, 1.0, 0.5059], ["Si", 0.3333, 0.3333, 0.5059], ["Si", 0.5, 0.6667, 0.5059], ["Si", 0.5, 0.1667, 0.5059], ["Si", 0.6667, 0.5, 0.5059], ["Si", 0.8333, 0.8333, 0.5059], ["Si", 0.6667, 1.0, 0.5059], ["Si", 0.8333, 0.3333, 0.5059], ["Si", 0.0, 0.6667, 0.5059], ["Si", 0.0, 0.1667, 0.5059], ["C", 0.1667, 0.6667, 0.4917], ["C", 0.3333, 0.0, 0.4917], ["C", 0.1667, 0.1667, 0.4917], ["C", 0.3333, 0.5, 0.4917], ["C", 0.5, 0.8333, 0.4917], ["C", 0.5, 0.3333, 0.4917], ["C", 0.6667, 0.6667, 0.4917], ["C", 0.8333, 0.0, 0.4917], ["C", 0.6667, 0.1667, 0.4917], ["C", 0.8333, 0.5, 0.4917], ["C", 0.0, 0.8333, 0.4917], ["C", 0.0, 0.3333, 0.4917], ["Si", 0.1667, 0.6667, 0.449], ["Si", 0.3333, 0.0, 0.449], ["Si", 0.1667, 0.1667, 0.449], ["Si", 0.3333, 0.5, 0.449], ["Si", 0.5, 0.8333, 0.449], ["Si", 0.5, 0.3333, 0.449], ["Si", 0.6667, 0.6667, 0.449], ["Si", 0.8333, 0.0, 0.449], ["Si", 0.6667, 0.1667, 0.449], ["Si", 0.8333, 0.5, 0.449], ["Si", 0.0, 0.8333, 0.449], ["Si", 0.0, 0.3333, 0.449], ["C", 1.0, 0.5, 0.4349], ["C", 0.1667, 0.8333, 0.4349], ["C", 0.0, 0.0, 0.4349], ["C", 0.1667, 0.3333, 0.4349], ["C", 0.3333, 0.6667, 0.4349], ["C", 0.3333, 0.1667, 0.4349], ["C", 0.5, 0.5, 0.4349], ["C", 0.6667, 0.8333, 0.4349], ["C", 0.5, 1.0, 0.4349], ["C", 0.6667, 0.3333, 0.4349], ["C", 0.8333, 0.6667, 0.4349], ["C", 0.8333, 0.1667, 0.4349], ["Si", 1.0, 0.5, 0.392], ["Si", 0.1667, 0.8333, 0.392], ["Si", 0.0, 0.0, 0.392], ["Si", 0.1667, 0.3333, 0.392], ["Si", 0.3333, 0.6667, 0.392], ["Si", 0.3333, 0.1667, 0.392], ["Si", 0.5, 0.5, 0.392], ["Si", 0.6667, 0.8333, 0.392], ["Si", 0.5, 1.0, 0.392], ["Si", 0.6667, 0.3333, 0.392], ["Si", 0.8333, 0.6667, 0.392], ["Si", 0.8333, 0.1667, 0.392], ["C", 0.1667, 0.6667, 0.3778], ["C", 0.3333, 0.0, 0.3778], ["C", 0.1667, 0.1667, 0.3778], ["C", 0.3333, 0.5, 0.3778], ["C", 0.5, 0.8333, 0.3778], ["C", 0.5, 0.3333, 0.3778], ["C", 0.6667, 0.6667, 0.3778], ["C", 0.8333, 0.0, 0.3778], ["C", 0.6667, 0.1667, 0.3778], ["C", 0.8333, 0.5, 0.3778], ["C", 0.0, 0.8333, 0.3778], ["C", 0.0, 0.3333, 0.3778], ["H", 0.1667, 0.6667, 0.3536], ["H", 0.3333, 0.0, 0.3536], ["H", 0.1667, 0.1667, 0.3536], ["H", 0.3333, 0.5, 0.3536], ["H", 0.5, 0.8333, 0.3536], ["H", 0.5, 0.3333, 0.3536], ["H", 0.6667, 0.6667, 0.3536], ["H", 0.8333, 0.0, 0.3536], ["H", 0.6667, 0.1667, 0.3536], ["H", 0.8333, 0.5, 0.3536], ["H", 0.0, 0.8333, 0.3536], ["H", 0.0, 0.3333, 0.3536], ["Si", 0.9993, 0.5039, 0.0003], ["Si", 0.1676, 0.8317, 0.9999], ["Si", 0.9999, 0.9988, 0.9998], ["Si", 0.1728, 0.3318, 0.0012], ["Si", 0.33, 0.6645, 0.9991], ["Si", 0.3353, 0.1615, 0.0003], ["Si", 0.5015, 0.4989, 0.9991], ["Si", 0.6634, 0.8289, 0.9996], ["Si", 0.5029, 0.0003, 0.9994], ["Si", 0.6708, 0.336, 0.9986], ["Si", 0.8331, 0.6673, 0.9995], ["Si", 0.8358, 0.1659, 0.9994], ["C", 0.166, 0.6652, 0.0146], ["C", 0.3363, 0.9978, 0.0145], ["C", 0.1681, 0.1636, 0.0145], ["C", 0.3352, 0.5001, 0.0142], ["C", 0.4985, 0.8321, 0.0135], ["C", 0.502, 0.3316, 0.0131], ["C", 0.6669, 0.6656, 0.0142], ["C", 0.8325, 0.9984, 0.0135], ["C", 0.6698, 0.168, 0.0132], ["C", 0.8328, 0.5008, 0.0143], ["C", 0.0002, 0.8333, 0.0137], ["C", 0.0026, 0.3342, 0.0129], ["Si", 0.1666, 0.6664, 0.057], ["Si", 0.3341, 0.9995, 0.0569], ["Si", 0.1669, 0.1659, 0.0571], ["Si", 0.3339, 0.5004, 0.0568], ["Si", 0.4994, 0.833, 0.0565], ["Si", 0.5007, 0.3332, 0.0564], ["Si", 0.6667, 0.6665, 0.0567], ["Si", 0.833, 0.9996, 0.0566], ["Si", 0.6671, 0.167, 0.0565], ["Si", 0.8329, 0.5002, 0.0569], ["Si", 0.9998, 0.8333, 0.0566], ["Si", 0.0004, 0.3337, 0.0566], ["C", 0.1667, 0.5, 0.0711], ["C", 0.3333, 0.8333, 0.0711], ["C", 0.1667, 1.0, 0.0711], ["C", 0.3333, 0.3333, 0.0711], ["C", 0.5, 0.6667, 0.0711], ["C", 0.5, 0.1667, 0.0711], ["C", 0.6667, 0.5, 0.0711], ["C", 0.8333, 0.8333, 0.0711], ["C", 0.6667, 1.0, 0.0711], ["C", 0.8333, 0.3333, 0.0711], ["C", 0.0, 0.6667, 0.0711], ["C", 0.0, 0.1667, 0.0711], ["Si", 0.1667, 0.5, 0.1139], ["Si", 0.3333, 0.8333, 0.1139], ["Si", 0.1667, 1.0, 0.1139], ["Si", 0.3333, 0.3333, 0.1139], ["Si", 0.5, 0.6667, 0.1139], ["Si", 0.5, 0.1667, 0.1139], ["Si", 0.6667, 0.5, 0.1139], ["Si", 0.8333, 0.8333, 0.1139], ["Si", 0.6667, 1.0, 0.1139], ["Si", 0.8333, 0.3333, 0.1139], ["Si", 0.0, 0.6667, 0.1139], ["Si", 0.0, 0.1667, 0.1139], ["C", 0.1667, 0.6667, 0.1282], ["C", 0.3333, 0.0, 0.1282], ["C", 0.1667, 0.1667, 0.1282], ["C", 0.3333, 0.5, 0.1282], ["C", 0.5, 0.8333, 0.1282], ["C", 0.5, 0.3333, 0.1282], ["C", 0.6667, 0.6667, 0.1282], ["C", 0.8333, 0.0, 0.1282], ["C", 0.6667, 0.1667, 0.1282], ["C", 0.8333, 0.5, 0.1282], ["C", 0.0, 0.8333, 0.1282], ["C", 0.0, 0.3333, 0.1282], ["Si", 0.1667, 0.6667, 0.1709], ["Si", 0.3333, 0.0, 0.1709], ["Si", 0.1667, 0.1667, 0.1709], ["Si", 0.3333, 0.5, 0.1709], ["Si", 0.5, 0.8333, 0.1709], ["Si", 0.5, 0.3333, 0.1709], ["Si", 0.6667, 0.6667, 0.1709], ["Si", 0.8333, 0.0, 0.1709], ["Si", 0.6667, 0.1667, 0.1709], ["Si", 0.8333, 0.5, 0.1709], ["Si", 0.0, 0.8333, 0.1709], ["Si", 0.0, 0.3333, 0.1709], ["C", 1.0, 0.5, 0.185], ["C", 0.1667, 0.8333, 0.185], ["C", 0.0, 0.0, 0.185], ["C", 0.1667, 0.3333, 0.185], ["C", 0.3333, 0.6667, 0.185], ["C", 0.3333, 0.1667, 0.185], ["C", 0.5, 0.5, 0.185], ["C", 0.6667, 0.8333, 0.185], ["C", 0.5, 1.0, 0.185], ["C", 0.6667, 0.3333, 0.185], ["C", 0.8333, 0.6667, 0.185], ["C", 0.8333, 0.1667, 0.185], ["Si", 1.0, 0.5, 0.2278], ["Si", 0.1667, 0.8333, 0.2278], ["Si", 0.0, 0.0, 0.2278], ["Si", 0.1667, 0.3333, 0.2278], ["Si", 0.3333, 0.6667, 0.2278], ["Si", 0.3333, 0.1667, 0.2278], ["Si", 0.5, 0.5, 0.2278], ["Si", 0.6667, 0.8333, 0.2278], ["Si", 0.5, 1.0, 0.2278], ["Si", 0.6667, 0.3333, 0.2278], ["Si", 0.8333, 0.6667, 0.2278], ["Si", 0.8333, 0.1667, 0.2278], ["C", 0.1667, 0.6667, 0.2421], ["C", 0.3333, 0.0, 0.2421], ["C", 0.1667, 0.1667, 0.2421], ["C", 0.3333, 0.5, 0.2421], ["C", 0.5, 0.8333, 0.2421], ["C", 0.5, 0.3333, 0.2421], ["C", 0.6667, 0.6667, 0.2421], ["C", 0.8333, 0.0, 0.2421], ["C", 0.6667, 0.1667, 0.2421], ["C", 0.8333, 0.5, 0.2421], ["C", 0.0, 0.8333, 0.2421], ["C", 0.0, 0.3333, 0.2421], ["H", 0.1667, 0.6667, 0.2663], ["H", 0.3333, 0.0, 0.2663], ["H", 0.1667, 0.1667, 0.2663], ["H", 0.3333, 0.5, 0.2663], ["H", 0.5, 0.8333, 0.2663], ["H", 0.5, 0.3333, 0.2663], ["H", 0.6667, 0.6667, 0.2663], ["H", 0.8333, 0.0, 0.2663], ["H", 0.6667, 0.1667, 0.2663], ["H", 0.8333, 0.5, 0.2663], ["H", 0.0, 0.8333, 0.2663], ["H", 0.0, 0.3333, 0.2663], ["Lu", 0.9879, 0.8491, 0.6834], ["O", 0.9081, 0.8348, 0.7299], ["O", 0.6665, 0.3463, 0.6576], ["O", 0.1202, 0.2544, 0.7259], ["Lu", 0.0417, 0.3705, 0.9371], ["O", 0.8327, 0.6627, 0.9624], ["O", 0.5054, 0.4973, 0.6556], ["Lu", 0.7754, 0.3678, 0.7491], ["O", 0.6883, 0.342, 0.9607], ["O", 0.832, 0.1691, 0.6575], ["O", 0.0422, 0.7234, 0.8471], ["O", 0.0471, 0.2027, 0.9067], ["Lu", 0.2315, 0.846, 0.8163], ["O", 0.9784, 0.9827, 0.847], ["Hf", 0.6814, 0.6748, 0.8763], ["O", 0.3094, 0.4595, 0.7883], ["Lu", 0.3274, 0.3503, 0.7485], ["O", 0.2497, 0.1492, 0.7741], ["O", 0.1718, 0.9936, 0.9103], ["O", 0.8389, 0.0376, 0.7851], ["Hf", 0.181, 0.1544, 0.9359], ["O", 0.1875, 0.5002, 0.9009], ["O", 0.4345, 0.0063, 0.7961], ["Lu", 0.8973, 0.2363, 0.8683], ["O", 0.6149, 0.7884, 0.9046], ["O", 0.5164, 0.1367, 0.9046], ["Lu", 0.5105, 0.3139, 0.8825], ["O", 0.3417, 0.8171, 0.8922], ["O", 0.6556, 0.8307, 0.6582], ["Lu", 0.9687, 0.049, 0.7477], ["O", 0.5154, 0.015, 0.9614], ["Lu", 0.2897, 0.8214, 0.6913], ["O", 0.2394, 0.0042, 0.8471], ["Lu", 0.6781, 0.104, 0.7968], ["O", 0.6981, 0.4525, 0.7135], ["O", 0.0499, 0.6968, 0.7062], ["Lu", 0.4748, 0.6506, 0.6825], ["O", 0.0874, 0.6341, 0.7913], ["Hf", 0.6762, 0.1769, 0.9331], ["O", 0.9797, 0.459, 0.8478], ["Lu", 0.5677, 0.9123, 0.8727], ["O", 0.8105, 0.3418, 0.7974], ["Lu", 0.6781, 0.6091, 0.7454], ["O", 0.7035, 0.5039, 0.8987], ["Lu", 0.8129, 0.9424, 0.9295], ["O", 0.1578, 0.3309, 0.6584], ["O", 0.2702, 0.9097, 0.7366], ["Lu", 0.8779, 0.5075, 0.6831], ["O", 0.3241, 0.6593, 0.9623], ["O", 0.6133, 0.1511, 0.7508], ["Hf", 0.4, 0.0937, 0.7568], ["O", 0.3857, 0.3179, 0.8424], ["O", 0.7372, 0.5924, 0.8345], ["Lu", 0.1523, 0.4837, 0.8115], ["O", 0.7381, 0.0667, 0.9037], ["O", 0.6545, 0.82, 0.9627], ["O", 0.0997, 0.2895, 0.8395], ["O", 0.2756, 0.6753, 0.8376], ["Lu", 0.5144, 0.5108, 0.8093], ["Hf", 0.8907, 0.5467, 0.8161], ["Lu", 0.0446, 0.7592, 0.7537], ["O", 0.3606, 0.194, 0.6574], ["O", 0.8554, 0.3517, 0.9113], ["O", 0.8412, 0.6703, 0.6573], ["O", 0.4877, 0.9929, 0.659], ["O", 0.9198, 0.3719, 0.7142], ["O", 0.3258, 0.1437, 0.9634], ["Hf", 0.0548, 0.8869, 0.874], ["O", 0.502, 0.5015, 0.9627], ["Hf", 0.0007, 0.2648, 0.691], ["Hf", 0.507, 0.3473, 0.6862], ["O", 0.339, 0.2841, 0.9085], ["O", 0.013, 0.4801, 0.6548], ["Lu", 0.2536, 0.367, 0.8765], ["O", 0.4785, 0.5056, 0.7148], ["O", 0.8665, 0.8158, 0.8986], ["O", 0.4024, 0.2178, 0.7208], ["O", 0.5404, 0.4088, 0.7713], ["Hf", 0.1554, 0.641, 0.8767], ["Lu", 0.659, 0.999, 0.6874], ["O", 0.6462, 0.7039, 0.783], ["O", 0.3188, 0.6726, 0.6574], ["Lu", 0.8204, 0.8559, 0.8109], ["Lu", 0.1811, 0.1353, 0.8212], ["O", 0.7046, 0.0995, 0.8442], ["O", 0.9887, 0.5067, 0.9629], ["O", 0.8393, 0.1672, 0.9613], ["O", 0.8542, 0.0732, 0.7118], ["O", 0.6474, 0.7935, 0.8449], ["O", 0.8405, 0.5808, 0.7701], ["O", 0.9979, 0.0134, 0.657], ["Lu", 0.461, 0.6262, 0.9339], ["Lu", 0.3206, 0.9354, 0.9304], ["O", 0.4809, 0.8182, 0.7083], ["O", 0.173, 0.8288, 0.9639], ["O", 0.178, 0.32, 0.9636], ["O", 0.4739, 0.5327, 0.8837], ["O", 0.0391, 0.8857, 0.7922], ["Hf", 0.8582, 0.5483, 0.9303], ["O", 0.0326, 0.6806, 0.9057], ["O", 0.9987, 0.0078, 0.9622], ["O", 0.1652, 0.8519, 0.6564]]}, "structure_after_r2scan": {"lattice_angstrom": [[9.228, 5.328, 0.0], [-9.228, 5.328, 0.0], [0.0, 0.0, 44.212]], "sites_fractional": [["Si", 0.0038, 0.498, 0.6182], ["Si", 0.1645, 0.837, 0.6194], ["Si", 0.9993, 0.0049, 0.6208], ["Si", 0.1644, 0.3318, 0.6217], ["Si", 0.3279, 0.6664, 0.62], ["Si", 0.3356, 0.1697, 0.6211], ["Si", 0.5, 0.4969, 0.6188], ["Si", 0.6637, 0.8307, 0.62], ["Si", 0.4937, 0.9979, 0.6212], ["Si", 0.6658, 0.3333, 0.62], ["Si", 0.833, 0.6649, 0.6196], ["Si", 0.8324, 0.1675, 0.62], ["C", 0.1659, 0.6699, 0.6052], ["C", 0.3321, 0.0018, 0.606], ["C", 0.1678, 0.168, 0.6067], ["C", 0.3317, 0.4997, 0.6069], ["C", 0.4976, 0.8327, 0.6063], ["C", 0.5007, 0.333, 0.605], ["C", 0.6663, 0.6659, 0.606], ["C", 0.8303, 0.9992, 0.6064], ["C", 0.6636, 0.1651, 0.6069], ["C", 0.8338, 0.4988, 0.6058], ["C", 0.9972, 0.8352, 0.6061], ["C", 0.9996, 0.3299, 0.605], ["Si", 0.1669, 0.6676, 0.5627], ["Si", 0.3333, 0.0005, 0.5632], ["Si", 0.167, 0.1669, 0.5636], ["Si", 0.3325, 0.4995, 0.5634], ["Si", 0.4995, 0.8334, 0.5633], ["Si", 0.5, 0.3329, 0.5627], ["Si", 0.6668, 0.6667, 0.5629], ["Si", 0.8328, 0.9998, 0.5633], ["Si", 0.6658, 0.1661, 0.5635], ["Si", 0.8332, 0.4996, 0.5629], ["Si", 0.9995, 0.8339, 0.5631], ["Si", 1.0, 0.332, 0.5628], ["C", 0.1667, 0.5, 0.5488], ["C", 0.3333, 0.8333, 0.5488], ["C", 0.1667, 1.0, 0.5488], ["C", 0.3333, 0.3333, 0.5488], ["C", 0.5, 0.6667, 0.5488], ["C", 0.5, 0.1667, 0.5488], ["C", 0.6667, 0.5, 0.5488], ["C", 0.8333, 0.8333, 0.5488], ["C", 0.6667, 1.0, 0.5488], ["C", 0.8333, 0.3333, 0.5488], ["C", 0.0, 0.6667, 0.5488], ["C", 0.0, 0.1667, 0.5488], ["Si", 0.1667, 0.5, 0.5059], ["Si", 0.3333, 0.8333, 0.5059], ["Si", 0.1667, 1.0, 0.5059], ["Si", 0.3333, 0.3333, 0.5059], ["Si", 0.5, 0.6667, 0.5059], ["Si", 0.5, 0.1667, 0.5059], ["Si", 0.6667, 0.5, 0.5059], ["Si", 0.8333, 0.8333, 0.5059], ["Si", 0.6667, 1.0, 0.5059], ["Si", 0.8333, 0.3333, 0.5059], ["Si", 0.0, 0.6667, 0.5059], ["Si", 0.0, 0.1667, 0.5059], ["C", 0.1667, 0.6667, 0.4917], ["C", 0.3333, 0.0, 0.4917], ["C", 0.1667, 0.1667, 0.4917], ["C", 0.3333, 0.5, 0.4917], ["C", 0.5, 0.8333, 0.4917], ["C", 0.5, 0.3333, 0.4917], ["C", 0.6667, 0.6667, 0.4917], ["C", 0.8333, 0.0, 0.4917], ["C", 0.6667, 0.1667, 0.4917], ["C", 0.8333, 0.5, 0.4917], ["C", 0.0, 0.8333, 0.4917], ["C", 0.0, 0.3333, 0.4917], ["Si", 0.1667, 0.6667, 0.449], ["Si", 0.3333, 0.0, 0.449], ["Si", 0.1667, 0.1667, 0.449], ["Si", 0.3333, 0.5, 0.449], ["Si", 0.5, 0.8333, 0.449], ["Si", 0.5, 0.3333, 0.449], ["Si", 0.6667, 0.6667, 0.449], ["Si", 0.8333, 0.0, 0.449], ["Si", 0.6667, 0.1667, 0.449], ["Si", 0.8333, 0.5, 0.449], ["Si", 0.0, 0.8333, 0.449], ["Si", 0.0, 0.3333, 0.449], ["C", 1.0, 0.5, 0.4349], ["C", 0.1667, 0.8333, 0.4349], ["C", 0.0, 0.0, 0.4349], ["C", 0.1667, 0.3333, 0.4349], ["C", 0.3333, 0.6667, 0.4349], ["C", 0.3333, 0.1667, 0.4349], ["C", 0.5, 0.5, 0.4349], ["C", 0.6667, 0.8333, 0.4349], ["C", 0.5, 1.0, 0.4349], ["C", 0.6667, 0.3333, 0.4349], ["C", 0.8333, 0.6667, 0.4349], ["C", 0.8333, 0.1667, 0.4349], ["Si", 1.0, 0.5, 0.392], ["Si", 0.1667, 0.8333, 0.392], ["Si", 0.0, 0.0, 0.392], ["Si", 0.1667, 0.3333, 0.392], ["Si", 0.3333, 0.6667, 0.392], ["Si", 0.3333, 0.1667, 0.392], ["Si", 0.5, 0.5, 0.392], ["Si", 0.6667, 0.8333, 0.392], ["Si", 0.5, 1.0, 0.392], ["Si", 0.6667, 0.3333, 0.392], ["Si", 0.8333, 0.6667, 0.392], ["Si", 0.8333, 0.1667, 0.392], ["C", 0.1667, 0.6667, 0.3778], ["C", 0.3333, 0.0, 0.3778], ["C", 0.1667, 0.1667, 0.3778], ["C", 0.3333, 0.5, 0.3778], ["C", 0.5, 0.8333, 0.3778], ["C", 0.5, 0.3333, 0.3778], ["C", 0.6667, 0.6667, 0.3778], ["C", 0.8333, 0.0, 0.3778], ["C", 0.6667, 0.1667, 0.3778], ["C", 0.8333, 0.5, 0.3778], ["C", 0.0, 0.8333, 0.3778], ["C", 0.0, 0.3333, 0.3778], ["H", 0.1667, 0.6667, 0.3536], ["H", 0.3333, 0.0, 0.3536], ["H", 0.1667, 0.1667, 0.3536], ["H", 0.3333, 0.5, 0.3536], ["H", 0.5, 0.8333, 0.3536], ["H", 0.5, 0.3333, 0.3536], ["H", 0.6667, 0.6667, 0.3536], ["H", 0.8333, 0.0, 0.3536], ["H", 0.6667, 0.1667, 0.3536], ["H", 0.8333, 0.5, 0.3536], ["H", 0.0, 0.8333, 0.3536], ["H", 0.0, 0.3333, 0.3536], ["Si", 0.9987, 0.5043, 0.0002], ["Si", 0.167, 0.8328, 0.9995], ["Si", 0.0004, 0.0003, 0.9996], ["Si", 0.1734, 0.3333, 0.001], ["Si", 0.3317, 0.6657, 0.999], ["Si", 0.3339, 0.1629, 0.9997], ["Si", 0.5027, 0.5, 0.9998], ["Si", 0.6647, 0.8307, 0.0001], ["Si", 0.4996, 0.9989, 0.9998], ["Si", 0.6693, 0.3357, 0.9992], ["Si", 0.8325, 0.6677, 0.9998], ["Si", 0.8334, 0.1647, 0.0001], ["C", 0.1663, 0.6663, 0.0141], ["C", 0.3345, 0.9989, 0.0142], ["C", 0.168, 0.1651, 0.0142], ["C", 0.3355, 0.501, 0.0143], ["C", 0.4986, 0.8327, 0.0137], ["C", 0.5009, 0.3312, 0.0132], ["C", 0.6673, 0.6665, 0.0145], ["C", 0.8336, 0.9995, 0.0139], ["C", 0.6675, 0.1672, 0.0133], ["C", 0.8324, 0.5008, 0.0143], ["C", 0.0002, 0.8341, 0.0135], ["C", 0.0024, 0.3346, 0.0126], ["Si", 0.1667, 0.6666, 0.0567], ["Si", 0.3336, 0.9997, 0.0568], ["Si", 0.1669, 0.1661, 0.057], ["Si", 0.3338, 0.5005, 0.0568], ["Si", 0.4993, 0.833, 0.0566], ["Si", 0.5003, 0.3327, 0.0565], ["Si", 0.6668, 0.6666, 0.0569], ["Si", 0.8333, 0.9996, 0.0568], ["Si", 0.6664, 0.1666, 0.0566], ["Si", 0.8328, 0.5002, 0.0569], ["Si", 0.9998, 0.8335, 0.0565], ["Si", 0.0006, 0.3337, 0.0565], ["C", 0.1667, 0.5, 0.0711], ["C", 0.3333, 0.8333, 0.0711], ["C", 0.1667, 1.0, 0.0711], ["C", 0.3333, 0.3333, 0.0711], ["C", 0.5, 0.6667, 0.0711], ["C", 0.5, 0.1667, 0.0711], ["C", 0.6667, 0.5, 0.0711], ["C", 0.8333, 0.8333, 0.0711], ["C", 0.6667, 1.0, 0.0711], ["C", 0.8333, 0.3333, 0.0711], ["C", 0.0, 0.6667, 0.0711], ["C", 0.0, 0.1667, 0.0711], ["Si", 0.1667, 0.5, 0.1139], ["Si", 0.3333, 0.8333, 0.1139], ["Si", 0.1667, 1.0, 0.1139], ["Si", 0.3333, 0.3333, 0.1139], ["Si", 0.5, 0.6667, 0.1139], ["Si", 0.5, 0.1667, 0.1139], ["Si", 0.6667, 0.5, 0.1139], ["Si", 0.8333, 0.8333, 0.1139], ["Si", 0.6667, 1.0, 0.1139], ["Si", 0.8333, 0.3333, 0.1139], ["Si", 0.0, 0.6667, 0.1139], ["Si", 0.0, 0.1667, 0.1139], ["C", 0.1667, 0.6667, 0.1282], ["C", 0.3333, 0.0, 0.1282], ["C", 0.1667, 0.1667, 0.1282], ["C", 0.3333, 0.5, 0.1282], ["C", 0.5, 0.8333, 0.1282], ["C", 0.5, 0.3333, 0.1282], ["C", 0.6667, 0.6667, 0.1282], ["C", 0.8333, 0.0, 0.1282], ["C", 0.6667, 0.1667, 0.1282], ["C", 0.8333, 0.5, 0.1282], ["C", 0.0, 0.8333, 0.1282], ["C", 0.0, 0.3333, 0.1282], ["Si", 0.1667, 0.6667, 0.1709], ["Si", 0.3333, 0.0, 0.1709], ["Si", 0.1667, 0.1667, 0.1709], ["Si", 0.3333, 0.5, 0.1709], ["Si", 0.5, 0.8333, 0.1709], ["Si", 0.5, 0.3333, 0.1709], ["Si", 0.6667, 0.6667, 0.1709], ["Si", 0.8333, 0.0, 0.1709], ["Si", 0.6667, 0.1667, 0.1709], ["Si", 0.8333, 0.5, 0.1709], ["Si", 0.0, 0.8333, 0.1709], ["Si", 0.0, 0.3333, 0.1709], ["C", 1.0, 0.5, 0.185], ["C", 0.1667, 0.8333, 0.185], ["C", 0.0, 0.0, 0.185], ["C", 0.1667, 0.3333, 0.185], ["C", 0.3333, 0.6667, 0.185], ["C", 0.3333, 0.1667, 0.185], ["C", 0.5, 0.5, 0.185], ["C", 0.6667, 0.8333, 0.185], ["C", 0.5, 1.0, 0.185], ["C", 0.6667, 0.3333, 0.185], ["C", 0.8333, 0.6667, 0.185], ["C", 0.8333, 0.1667, 0.185], ["Si", 1.0, 0.5, 0.2278], ["Si", 0.1667, 0.8333, 0.2278], ["Si", 0.0, 0.0, 0.2278], ["Si", 0.1667, 0.3333, 0.2278], ["Si", 0.3333, 0.6667, 0.2278], ["Si", 0.3333, 0.1667, 0.2278], ["Si", 0.5, 0.5, 0.2278], ["Si", 0.6667, 0.8333, 0.2278], ["Si", 0.5, 1.0, 0.2278], ["Si", 0.6667, 0.3333, 0.2278], ["Si", 0.8333, 0.6667, 0.2278], ["Si", 0.8333, 0.1667, 0.2278], ["C", 0.1667, 0.6667, 0.2421], ["C", 0.3333, 0.0, 0.2421], ["C", 0.1667, 0.1667, 0.2421], ["C", 0.3333, 0.5, 0.2421], ["C", 0.5, 0.8333, 0.2421], ["C", 0.5, 0.3333, 0.2421], ["C", 0.6667, 0.6667, 0.2421], ["C", 0.8333, 0.0, 0.2421], ["C", 0.6667, 0.1667, 0.2421], ["C", 0.8333, 0.5, 0.2421], ["C", 0.0, 0.8333, 0.2421], ["C", 0.0, 0.3333, 0.2421], ["H", 0.1667, 0.6667, 0.2663], ["H", 0.3333, 0.0, 0.2663], ["H", 0.1667, 0.1667, 0.2663], ["H", 0.3333, 0.5, 0.2663], ["H", 0.5, 0.8333, 0.2663], ["H", 0.5, 0.3333, 0.2663], ["H", 0.6667, 0.6667, 0.2663], ["H", 0.8333, 0.0, 0.2663], ["H", 0.6667, 0.1667, 0.2663], ["H", 0.8333, 0.5, 0.2663], ["H", 0.0, 0.8333, 0.2663], ["H", 0.0, 0.3333, 0.2663], ["Lu", 0.979, 0.8388, 0.683], ["O", 0.8824, 0.8049, 0.7283], ["O", 0.6678, 0.3423, 0.6578], ["O", 0.1112, 0.2138, 0.7271], ["Lu", 0.0258, 0.3549, 0.9387], ["O", 0.8316, 0.6619, 0.9626], ["O", 0.5063, 0.4916, 0.6561], ["Lu", 0.7943, 0.3624, 0.7488], ["O", 0.6858, 0.3404, 0.961], ["O", 0.831, 0.1657, 0.6576], ["O", 0.0465, 0.7058, 0.8473], ["O", 0.0191, 0.178, 0.9093], ["Lu", 0.2712, 0.8164, 0.8239], ["O", 0.9737, 0.9544, 0.846], ["Hf", 0.6818, 0.6676, 0.8751], ["O", 0.2792, 0.41, 0.7892], ["Lu", 0.3241, 0.316, 0.7489], ["O", 0.2782, 0.1293, 0.7765], ["O", 0.1864, 0.0101, 0.9065], ["O", 0.8181, 0.0214, 0.7857], ["Hf", 0.1797, 0.1596, 0.934], ["O", 0.1877, 0.4896, 0.904], ["O", 0.4422, 0.9718, 0.7964], ["Lu", 0.8838, 0.2177, 0.8711], ["O", 0.5827, 0.7409, 0.9049], ["O", 0.5039, 0.1307, 0.9064], ["Lu", 0.4865, 0.3021, 0.8836], ["O", 0.3197, 0.8097, 0.8818], ["O", 0.6507, 0.8193, 0.658], ["Lu", 0.9401, 0.0151, 0.7483], ["O", 0.5044, 0.0102, 0.9616], ["Lu", 0.2844, 0.8114, 0.6903], ["O", 0.2304, 0.9727, 0.8426], ["Lu", 0.6836, 0.1006, 0.799], ["O", 0.6996, 0.4377, 0.715], ["O", 0.0447, 0.6898, 0.7071], ["Lu", 0.47, 0.6387, 0.6833], ["O", 0.103, 0.648, 0.7941], ["Hf", 0.6658, 0.1687, 0.9345], ["O", 0.9563, 0.4383, 0.8513], ["Lu", 0.5616, 0.8989, 0.8749], ["O", 0.8613, 0.3458, 0.796], ["Lu", 0.6724, 0.5897, 0.7467], ["O", 0.6837, 0.4944, 0.9001], ["Lu", 0.8128, 0.9302, 0.9302], ["O", 0.1554, 0.3268, 0.6589], ["O", 0.2699, 0.8927, 0.7366], ["Lu", 0.8789, 0.498, 0.6833], ["O", 0.3272, 0.6593, 0.9621], ["O", 0.628, 0.1525, 0.7544], ["Hf", 0.4088, 0.0703, 0.7572], ["O", 0.3496, 0.2683, 0.844], ["O", 0.7564, 0.6064, 0.8335], ["Lu", 0.1074, 0.4295, 0.8081], ["O", 0.7176, 0.0435, 0.9065], ["O", 0.6628, 0.8284, 0.9636], ["O", 0.0695, 0.2585, 0.8396], ["O", 0.249, 0.5847, 0.8415], ["Lu", 0.4948, 0.4925, 0.8103], ["Hf", 0.9005, 0.5481, 0.8168], ["Lu", 0.0458, 0.7609, 0.7544], ["O", 0.3584, 0.1893, 0.6577], ["O", 0.8447, 0.3412, 0.9117], ["O", 0.8383, 0.6602, 0.6573], ["O", 0.4819, 0.9873, 0.6586], ["O", 0.9297, 0.358, 0.7133], ["O", 0.3212, 0.1477, 0.9624], ["Hf", 0.0569, 0.8722, 0.8734], ["O", 0.505, 0.499, 0.9636], ["Hf", 0.9986, 0.2367, 0.691], ["Hf", 0.507, 0.336, 0.6862], ["O", 0.3363, 0.3323, 0.9093], ["O", 0.0187, 0.4902, 0.6541], ["Lu", 0.256, 0.3866, 0.8678], ["O", 0.4709, 0.4852, 0.7158], ["O", 0.8678, 0.8076, 0.8985], ["O", 0.4136, 0.1987, 0.7212], ["O", 0.539, 0.3969, 0.7736], ["Hf", 0.1271, 0.6043, 0.8776], ["Lu", 0.6521, 0.9869, 0.6853], ["O", 0.6258, 0.6827, 0.7842], ["O", 0.3197, 0.6668, 0.6575], ["Lu", 0.8047, 0.8398, 0.8105], ["Lu", 0.1673, 0.1034, 0.8189], ["O", 0.689, 0.0951, 0.8472], ["O", 0.9848, 0.504, 0.9627], ["O", 0.8325, 0.1657, 0.9621], ["O", 0.8403, 0.0504, 0.7107], ["O", 0.6577, 0.8087, 0.8472], ["O", 0.8464, 0.5716, 0.7715], ["O", 0.9958, 0.0121, 0.6579], ["Lu", 0.4169, 0.5723, 0.9331], ["Lu", 0.3135, 0.9271, 0.9287], ["O", 0.4772, 0.8111, 0.708], ["O", 0.1723, 0.8338, 0.9633], ["O", 0.1831, 0.3274, 0.963], ["O", 0.4849, 0.5154, 0.8625], ["O", 0.0051, 0.9034, 0.7839], ["Hf", 0.8454, 0.5396, 0.9314], ["O", 0.0266, 0.6707, 0.9069], ["O", 0.0032, 0.0131, 0.9618], ["O", 0.1606, 0.8471, 0.6566]]}, "definitions": "The barrier for holes is the channel's valence edge less the insulator's, and that for electrons is the insulator's conduction edge less the channel's. By our own rule, the glass's valence edge passes over one filled level for every 20 anions, which in oxides usually puts it 0.2 to 0.7 eV under the highest, and with nitrogen can put it further. Its conduction edge passes over up to as many empty levels that are spread over fewer than ten atoms.", "run_times": ["r²SCAN and HSE06 on the channel's crystal (8 atoms): 8 s on 16 vCPUs (Intel Xeon).", "melt, quench and vibrations of the glass with PET-MAD, 6 runs (98 atoms): 1,496 to 2,487 s each on 4 vCPUs (AMD EPYC, Intel Xeon).", "r²SCAN relaxation of the glass in the DFT code, 6 runs (98 atoms): 164 to 827 s each on 16 vCPUs (AMD EPYC, Intel Xeon).", "levels of the glass in the DFT code, once with HSE06 and twice with dielectric-dependent PBE0, 6 runs (98 atoms): 479 to 1,295 s each on 16 vCPUs (AMD EPYC, Intel Xeon).", "melt and quench of the insulator on the channel with PET-MAD, 10 runs (270 atoms): 1,225 to 4,466 s each on 16 vCPUs (AMD EPYC, Intel Xeon).", "r²SCAN relaxation of the stack in the DFT code, 10 runs (366 atoms): 213 to 1,420 s each on 16 vCPUs (AMD EPYC, Intel Xeon)."]}